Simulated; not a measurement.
{"formula": "AgZnGaS3", "space_group": "Cm", "property": "point defect", "of": {"defect": "Zn vacancy"}, "method": {"name": "HSE06 supercell at one k-point, with the atoms held where r²SCAN left them after a search in PBEsol, and corrected for its size", "program": "VASP 6.6.1, with our DFT code for the band gap and the permittivities, and pydefect 0.10.1 for the correction", "known_error": "This sort of defect wasn't checked systematically, but donors' levels deeper than 0.1 eV were 0.3 eV from measured ones on average, and anion vacancies' 0.5 eV; it binds localised holes less deeply than our study in r²SCAN, by up to 2 eV in the widest gaps."}, "notes": ["Charges from +2 to −2 were calculated, in a supercell of 48 atoms whose images lie 9.5 Å apart. There, at one mean-value k-point, away from Γ, VASP relaxed 26 defect structures with PBEsol, and then, with r²SCAN, the best at each charge that the defect held. A relaxation stops, often at its first step in the second functional, once it is predicted to gain under 4 meV more in the first or 8 meV in the second, and that gain is counted. One that runs out of steps may have up to 50 meV left. The size correction (after Kumagai and Oba) uses a static permittivity of 8.6 to 9.4 by axis.", "The remaining notes are on the crystal's structure and ground state.", "r²SCAN puts Cu's and Ag's filled d levels too high, so such a compound's gap is typically 0.6 to 1.1 eV too narrow, and can close."], "caution": "Some of these results are doubtful; see the notes after them.", "structure": {"cell": {"a": 12.933, "b": 3.798, "c": 5.666, "beta": 115.86}, "sites": [["Ag", "2a", 0, 0, 0], ["Zn", "2a", 0.3326, 0, 0.3155], ["Ga", "2a", 0.6638, 0, 0.6643], ["S", "2a", 0.1777, 0, 0.4378], ["S", "2a", 0.4986, 0, 0.6981], ["S", "2a", 0.8182, 0, 0.0662]], "relaxed_in": "r²SCAN", "starting_structure": "a calculated one, made by putting other elements into a structure from the Materials Project or the Crystallography Open Database and relaxing it with the learned potential PET-OMat"}, "values": {"host_band_gap_eV": 1.93, "stable_charges": [0, -1, -2], "further_charges_may_be_stable": true, "transition_levels": [{"charges": "0/-1", "above_valence_band_eV": null, "below_conduction_band_eV": null}, {"charges": "-1/-2", "above_valence_band_eV": 0.7, "below_conduction_band_eV": 1.23}]}, "ground_state": {"method": "r²SCAN", "program": "our DFT code", "energy_above_hull_meV_per_atom": 22, "magnetic_order": "none"}, "notes_on_the_results": {"notes": ["VASP then ran HSE06 on three of the defect's structures and on the perfect cell, with the atoms held. Those are the states that were stable in r²SCAN or might become so, and the hybrid hasn't tested any other charge. The valence-band top is the perfect cell's highest level, moved by r²SCAN's step from its k-point to the true top, and the gap of 1.9 eV is HSE06's by our DFT code.", "As the Fermi level rises through the gap, the defect's charge goes from 0 to −1, then −2. (0/−1) isn't settled: at a charge of 0, a further hole may well be held like the one before it, but this method can't show by how much. (−1/−2) lies 0.70 eV above the valence-band top and 1.23 eV below the conduction-band bottom. It isn't known whether the defect can turn positive.", "Counting from the valence-band top, the study from r²SCAN's energies, in the same gap, has (0/−1) not settled; (−1/−2) at 0.87 eV. That study's energy at a charge of −1 isn't plain r²SCAN's, whose self-interaction tends to spread a carrier. The trapped hole's energy is taken from its orbital, as calculated in the same structure without that carrier.", "At a charge of −2, its 4 nearest S (at first 2.29 to 2.39 Å away) move about 0.1 Å inwards. At a charge of −1, with one unpaired electron and 34% of the atoms' spin on one S, its 4 nearest S (at first 2.29 to 2.39 Å away) move about 0.1 Å inwards.", "With self-interaction taken out, the study in r²SCAN traps a hole 0.87 eV from the valence-band top, at a charge of −1. Methods can differ by half an eV or more on such a carrier, even on one structure.", "At a charge of 0 at least one starting structure didn't settle, or rearranged the whole cell, and is left out. At a charge of 0 or above, the vacancy's holes can bond the anions around it in many ways. So further starting structures brought those anions together, or moved one towards the empty site. The most promising new structures, if any, were also relaxed in r²SCAN, and count where it finds them clearly lower. A still lower one isn't ruled out."]}, "run_times": {"this_property": ["Our DFT code, r²SCAN single point (6 atoms, 64 k-points): 4 s on 4 vCPUs (AMD EPYC 9R45).", "Our DFT code, HSE06 single point with band energies (6 atoms, 135 k-points, bands at 1 k-point): 69 s on 16 vCPUs (Intel Xeon).", "Our DFT code, r²SCAN single point with band energies (6 atoms, 135 k-points, bands at 4 k-points): 13 s on 4 vCPUs (Intel Xeon).", "Our DFT code, r²SCAN DFPT Γ-point phonons, permittivity and Born charges with their ground state (6 atoms, 200 k-points, 1,372-point k-mesh for the density and further k-points of its own for the field's response): 49 s on 16 vCPUs (AMD EPYC).", "pydefect, finite-size charge corrections, 31 runs: 2 to 4 s each on 4 vCPUs (AMD EPYC), summing to 73 s.", "Its runs, timed or not, include those on the perfect crystal, and the semilocal search for the defect's structures."]}}